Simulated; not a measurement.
{"material": "amorphous Sn₀.₆Si₀.₄O₁.₂₂N₀.₅₂ on GaN", "family": "amorphous insulators on GaN and silicon carbide", "design": {"channel": "GaN", "host": "Sn", "guest": "Si", "share": 0.4, "nitrogen": 0.3}, "what": "one periodic stack of amorphous Sn₀.₆Si₀.₄O₁.₂₂N₀.₅₂ and GaN(0001), with two interfaces", "formula": "Ga120Sn27H18N146O60Si18", "method": "Quenched from the melt with the learned potential PET-MAD, and partly relaxed in r²SCAN with the channel's inner planes held. The barriers use this stack's line-up, HSE06 edges for the channel, and dielectric-dependent PBE0 edges for the vibrating glass. The channel is two mirrored halves, whose backs are capped with hydrogen and face each other across a gap.", "check_against_measurements": {"summary": "Barriers for holes were compared with 18 photoemission values from three groups, mostly of simple oxides on GaN. A change of insulator within one group's values was 0.63 eV off, against 1.03 eV for predicting no change, but among the metal oxides alone it was hardly better than predicting no change. Barriers for electrons failed the same check (1.6 eV off, no better than no change), and oxynitrides, the interface's own dipole and the other properties are unchecked.", "properties": {"barrier for holes": {"bar": "missed, with an error in a change of 0.63 eV, where 0.5 was allowed and predicting no change gives 1.03", "least_change_taken_as_resolved": "0.65 eV"}}, "failed": {"barrier for electrons": "an error in a change of 1.63 eV, against a bar of 0.50 and 1.60 for predicting no change"}}, "known_limit": "Against 12 measured cases on GaN and SiC, ten of this method's conduction edges were within about 0.8 eV, as often high as low. MgO's was about 3 eV too low, and that of an oxide of Al and Ti 1.5 eV too high. So a change in the barrier for electrons between insulators was no better than predicting none.", "caveats": ["By our own rule, a cell is partly crystallised if its cations' strongest Bragg peak is over half a perfect crystal's. Glassy ones have 0.15 to 0.4 of it, and some lie between.", "The hybrid's gaps of these glasses can miss those of real films by about 2 eV either way. Silica's is 9.9 eV against a measured 8.9 (Afanas'ev and Stesmans, 2000), and MgO's barriers on GaN are 2.3 eV for holes and 0.1 for electrons, against a measured 1.2 and 2.8 (Supardan and colleagues, 2019)."], "quench_ps": 13.8, "partly_crystallised": false, "strongest_bragg_peak_of_the_cations": 0.222, "barriers_ev": {"electrons": 0.247, "holes": -0.073}, "r2scan_gap_at_one_k_point_ev": 0.278, "largest_force_left_ev_angstrom": 0.872, "structure_from_learned_potential": {"lattice_angstrom": [[9.567, 5.524, 0.0], [-9.567, 5.524, 0.0], [0.0, 0.0, 49.105]], "sites_fractional": [["Ga", 0.9939, 0.4948, 0.569], ["Ga", 0.1632, 0.825, 0.5681], ["Ga", 0.9996, 0.9895, 0.5683], ["Ga", 0.1633, 0.3283, 0.5698], ["Ga", 0.3291, 0.6608, 0.5722], ["Ga", 0.3298, 0.1597, 0.5726], ["Ga", 0.4959, 0.4944, 0.5728], ["Ga", 0.6637, 0.827, 0.5642], ["Ga", 0.4995, 1.0, 0.5727], ["Ga", 0.6642, 0.3303, 0.5733], ["Ga", 0.8305, 0.6615, 0.5716], ["Ga", 0.8364, 0.1617, 0.5702], ["N", 0.1658, 0.6604, 0.5569], ["N", 0.3322, 0.9969, 0.5585], ["N", 0.1663, 0.1613, 0.558], ["N", 0.3308, 0.4953, 0.5588], ["N", 0.4975, 0.8319, 0.5594], ["N", 0.4951, 0.3265, 0.5593], ["N", 0.6604, 0.6589, 0.5577], ["N", 0.8326, 0.9921, 0.557], ["N", 0.6687, 0.1638, 0.5593], ["N", 0.8247, 0.4945, 0.5577], ["N", 0.9958, 0.8245, 0.5568], ["N", 0.999, 0.3281, 0.557], ["Ga", 0.1666, 0.6654, 0.5178], ["Ga", 0.3336, 0.0006, 0.5185], ["Ga", 0.168, 0.1667, 0.5181], ["Ga", 0.3335, 0.4997, 0.5188], ["Ga", 0.4976, 0.8335, 0.5182], ["Ga", 0.4997, 0.3323, 0.5192], ["Ga", 0.6659, 0.6635, 0.5177], ["Ga", 0.8344, 0.0005, 0.5171], ["Ga", 0.667, 0.1671, 0.5191], ["Ga", 0.8316, 0.4989, 0.5184], ["Ga", 0.999, 0.8315, 0.5175], ["Ga", 0.0003, 0.3331, 0.5178], ["N", 0.0, 0.5, 0.5055], ["N", 0.1667, 0.8333, 0.5055], ["N", 0.0, 0.0, 0.5055], ["N", 0.1667, 0.3333, 0.5055], ["N", 0.3333, 0.6667, 0.5055], ["N", 0.3333, 0.1667, 0.5055], ["N", 0.5, 0.5, 0.5055], ["N", 0.6667, 0.8333, 0.5055], ["N", 0.5, 0.0, 0.5055], ["N", 0.6667, 0.3333, 0.5055], ["N", 0.8333, 0.6667, 0.5055], ["N", 0.8333, 0.1667, 0.5055], ["Ga", 0.0, 0.5, 0.4656], ["Ga", 0.1667, 0.8333, 0.4656], ["Ga", 0.0, 0.0, 0.4656], ["Ga", 0.1667, 0.3333, 0.4656], ["Ga", 0.3333, 0.6667, 0.4656], ["Ga", 0.3333, 0.1667, 0.4656], ["Ga", 0.5, 0.5, 0.4656], ["Ga", 0.6667, 0.8333, 0.4656], ["Ga", 0.5, 0.0, 0.4656], ["Ga", 0.6667, 0.3333, 0.4656], ["Ga", 0.8333, 0.6667, 0.4656], ["Ga", 0.8333, 0.1667, 0.4656], ["N", 0.1667, 0.6667, 0.4526], ["N", 0.3333, 1.0, 0.4526], ["N", 0.1667, 0.1667, 0.4526], ["N", 0.3333, 0.5, 0.4526], ["N", 0.5, 0.8333, 0.4526], ["N", 0.5, 0.3333, 0.4526], ["N", 0.6667, 0.6667, 0.4526], ["N", 0.8333, 1.0, 0.4526], ["N", 0.6667, 0.1667, 0.4526], ["N", 0.8333, 0.5, 0.4526], ["N", 0.0, 0.8333, 0.4526], ["N", 1.0, 0.3333, 0.4526], ["Ga", 0.1667, 0.6667, 0.4127], ["Ga", 0.3333, 1.0, 0.4127], ["Ga", 0.1667, 0.1667, 0.4127], ["Ga", 0.3333, 0.5, 0.4127], ["Ga", 0.5, 0.8333, 0.4127], ["Ga", 0.5, 0.3333, 0.4127], ["Ga", 0.6667, 0.6667, 0.4127], ["Ga", 0.8333, 1.0, 0.4127], ["Ga", 0.6667, 0.1667, 0.4127], ["Ga", 0.8333, 0.5, 0.4127], ["Ga", 0.0, 0.8333, 0.4127], ["Ga", 1.0, 0.3333, 0.4127], ["N", 0.0, 0.5, 0.3997], ["N", 0.1667, 0.8333, 0.3997], ["N", 0.0, 0.0, 0.3997], ["N", 0.1667, 0.3333, 0.3997], ["N", 0.3333, 0.6667, 0.3997], ["N", 0.3333, 0.1667, 0.3997], ["N", 0.5, 0.5, 0.3997], ["N", 0.6667, 0.8333, 0.3997], ["N", 0.5, 0.0, 0.3997], ["N", 0.6667, 0.3333, 0.3997], ["N", 0.8333, 0.6667, 0.3997], ["N", 0.8333, 0.1667, 0.3997], ["Ga", 0.0, 0.5, 0.3598], ["Ga", 0.1667, 0.8333, 0.3598], ["Ga", 0.0, 0.0, 0.3598], ["Ga", 0.1667, 0.3333, 0.3598], ["Ga", 0.3333, 0.6667, 0.3598], ["Ga", 0.3333, 0.1667, 0.3598], ["Ga", 0.5, 0.5, 0.3598], ["Ga", 0.6667, 0.8333, 0.3598], ["Ga", 0.5, 0.0, 0.3598], ["Ga", 0.6667, 0.3333, 0.3598], ["Ga", 0.8333, 0.6667, 0.3598], ["Ga", 0.8333, 0.1667, 0.3598], ["N", 0.1667, 0.6667, 0.3468], ["N", 0.3333, 1.0, 0.3468], ["N", 0.1667, 0.1667, 0.3468], ["N", 0.3333, 0.5, 0.3468], ["N", 0.5, 0.8333, 0.3468], ["N", 0.5, 0.3333, 0.3468], ["N", 0.6667, 0.6667, 0.3468], ["N", 0.8333, 1.0, 0.3468], ["N", 0.6667, 0.1667, 0.3468], ["N", 0.8333, 0.5, 0.3468], ["N", 0.0, 0.8333, 0.3468], ["N", 1.0, 0.3333, 0.3468], ["H", 0.3333, 1.0, 0.326], ["H", 0.1667, 0.1667, 0.326], ["H", 0.3333, 0.5, 0.326], ["H", 0.5, 0.8333, 0.326], ["H", 0.6667, 0.6667, 0.326], ["H", 0.6667, 0.1667, 0.326], ["H", 0.8333, 0.5, 0.326], ["H", 0.0, 0.8333, 0.326], ["H", 1.0, 0.3333, 0.326], ["Ga", 0.0049, 0.5018, 0.0008], ["Ga", 0.171, 0.8423, 0.0012], ["Ga", 0.0022, 0.0075, 0.9993], ["Ga", 0.1677, 0.3349, 0.0017], ["Ga", 0.333, 0.6692, 0.9991], ["Ga", 0.3432, 0.1735, 0.9997], ["Ga", 0.5005, 0.5082, 0.0018], ["Ga", 0.6711, 0.8341, 0.0016], ["Ga", 0.5011, 0.0016, 0.0039], ["Ga", 0.6719, 0.335, 0.0015], ["Ga", 0.8433, 0.6757, 0.0026], ["Ga", 0.8318, 0.1664, 0.0], ["N", 0.1676, 0.6721, 0.0128], ["N", 0.3374, 0.0073, 0.0144], ["N", 0.1735, 0.1697, 0.0119], ["N", 0.3328, 0.5031, 0.0136], ["N", 0.5015, 0.8327, 0.0128], ["N", 0.5065, 0.3416, 0.0122], ["N", 0.671, 0.6671, 0.0139], ["N", 0.8363, 0.0037, 0.0138], ["N", 0.6694, 0.1699, 0.0146], ["N", 0.8373, 0.5026, 0.0127], ["N", 0.0059, 0.8452, 0.014], ["N", 0.9992, 0.3325, 0.0131], ["Ga", 0.1671, 0.6675, 0.0529], ["Ga", 0.3333, 0.0011, 0.0538], ["Ga", 0.1673, 0.1662, 0.0527], ["Ga", 0.333, 0.5007, 0.0534], ["Ga", 0.4999, 0.8324, 0.0531], ["Ga", 0.5007, 0.3341, 0.053], ["Ga", 0.6673, 0.6667, 0.0537], ["Ga", 0.8343, 0.0008, 0.0532], ["Ga", 0.6679, 0.1673, 0.0539], ["Ga", 0.834, 0.5001, 0.0532], ["Ga", 0.0013, 0.8358, 0.0535], ["Ga", 0.9993, 0.3327, 0.0531], ["N", 0.0, 0.5, 0.0659], ["N", 0.1667, 0.8333, 0.0659], ["N", 0.0, 0.0, 0.0659], ["N", 0.1667, 0.3333, 0.0659], ["N", 0.3333, 0.6667, 0.0659], ["N", 0.3333, 0.1667, 0.0659], ["N", 0.5, 0.5, 0.0659], ["N", 0.6667, 0.8333, 0.0659], ["N", 0.5, 0.0, 0.0659], ["N", 0.6667, 0.3333, 0.0659], ["N", 0.8333, 0.6667, 0.0659], ["N", 0.8333, 0.1667, 0.0659], ["Ga", 0.0, 0.5, 0.1058], ["Ga", 0.1667, 0.8333, 0.1058], ["Ga", 0.0, 0.0, 0.1058], ["Ga", 0.1667, 0.3333, 0.1058], ["Ga", 0.3333, 0.6667, 0.1058], ["Ga", 0.3333, 0.1667, 0.1058], ["Ga", 0.5, 0.5, 0.1058], ["Ga", 0.6667, 0.8333, 0.1058], ["Ga", 0.5, 0.0, 0.1058], ["Ga", 0.6667, 0.3333, 0.1058], ["Ga", 0.8333, 0.6667, 0.1058], ["Ga", 0.8333, 0.1667, 0.1058], ["N", 0.1667, 0.6667, 0.1188], ["N", 0.3333, 1.0, 0.1188], ["N", 0.1667, 0.1667, 0.1188], ["N", 0.3333, 0.5, 0.1188], ["N", 0.5, 0.8333, 0.1188], ["N", 0.5, 0.3333, 0.1188], ["N", 0.6667, 0.6667, 0.1188], ["N", 0.8333, 1.0, 0.1188], ["N", 0.6667, 0.1667, 0.1188], ["N", 0.8333, 0.5, 0.1188], ["N", 0.0, 0.8333, 0.1188], ["N", 1.0, 0.3333, 0.1188], ["Ga", 0.1667, 0.6667, 0.1587], ["Ga", 0.3333, 1.0, 0.1587], ["Ga", 0.1667, 0.1667, 0.1587], ["Ga", 0.3333, 0.5, 0.1587], ["Ga", 0.5, 0.8333, 0.1587], ["Ga", 0.5, 0.3333, 0.1587], ["Ga", 0.6667, 0.6667, 0.1587], ["Ga", 0.8333, 1.0, 0.1587], ["Ga", 0.6667, 0.1667, 0.1587], ["Ga", 0.8333, 0.5, 0.1587], ["Ga", 0.0, 0.8333, 0.1587], ["Ga", 1.0, 0.3333, 0.1587], ["N", 0.0, 0.5, 0.1717], ["N", 0.1667, 0.8333, 0.1717], ["N", 0.0, 0.0, 0.1717], ["N", 0.1667, 0.3333, 0.1717], ["N", 0.3333, 0.6667, 0.1717], ["N", 0.3333, 0.1667, 0.1717], ["N", 0.5, 0.5, 0.1717], ["N", 0.6667, 0.8333, 0.1717], ["N", 0.5, 0.0, 0.1717], ["N", 0.6667, 0.3333, 0.1717], ["N", 0.8333, 0.6667, 0.1717], ["N", 0.8333, 0.1667, 0.1717], ["Ga", 0.0, 0.5, 0.2116], ["Ga", 0.1667, 0.8333, 0.2116], ["Ga", 0.0, 0.0, 0.2116], ["Ga", 0.1667, 0.3333, 0.2116], ["Ga", 0.3333, 0.6667, 0.2116], ["Ga", 0.3333, 0.1667, 0.2116], ["Ga", 0.5, 0.5, 0.2116], ["Ga", 0.6667, 0.8333, 0.2116], ["Ga", 0.5, 0.0, 0.2116], ["Ga", 0.6667, 0.3333, 0.2116], ["Ga", 0.8333, 0.6667, 0.2116], ["Ga", 0.8333, 0.1667, 0.2116], ["N", 0.1667, 0.6667, 0.2246], ["N", 0.3333, 1.0, 0.2246], ["N", 0.1667, 0.1667, 0.2246], ["N", 0.3333, 0.5, 0.2246], ["N", 0.5, 0.8333, 0.2246], ["N", 0.5, 0.3333, 0.2246], ["N", 0.6667, 0.6667, 0.2246], ["N", 0.8333, 1.0, 0.2246], ["N", 0.6667, 0.1667, 0.2246], ["N", 0.8333, 0.5, 0.2246], ["N", 0.0, 0.8333, 0.2246], ["N", 1.0, 0.3333, 0.2246], ["H", 0.3333, 1.0, 0.2454], ["H", 0.1667, 0.1667, 0.2454], ["H", 0.3333, 0.5, 0.2454], ["H", 0.5, 0.8333, 0.2454], ["H", 0.6667, 0.6667, 0.2454], ["H", 0.6667, 0.1667, 0.2454], ["H", 0.8333, 0.5, 0.2454], ["H", 0.0, 0.8333, 0.2454], ["H", 1.0, 0.3333, 0.2454], ["N", 0.4041, 0.5881, 0.7087], ["O", 0.5772, 0.1218, 0.9217], ["O", 0.1952, 0.9029, 0.9651], ["Sn", 0.0169, 0.3015, 0.6696], ["Sn", 0.8657, 0.5272, 0.9431], ["Si", 0.1043, 0.3856, 0.886], ["Sn", 0.3287, 0.0083, 0.7981], ["O", 0.91, 0.696, 0.9669], ["N", 0.7726, 0.8524, 0.8671], ["O", 0.8781, 0.1363, 0.6054], ["Sn", 0.6409, 0.0731, 0.6762], ["Si", 0.7124, 0.407, 0.8869], ["N", 0.1784, 0.1492, 0.8138], ["Si", 0.2857, 0.6271, 0.7238], ["N", 0.6294, 0.1844, 0.7083], ["O", 0.4963, 0.0276, 0.6098], ["O", 0.5687, 0.86, 0.774], ["Sn", 0.8365, 0.3849, 0.6334], ["Si", 0.7282, 0.9847, 0.7689], ["N", 0.3347, 0.149, 0.6176], ["N", 0.439, 0.0255, 0.7614], ["O", 0.8491, 0.3368, 0.8205], ["N", 0.7252, 0.9535, 0.6883], ["N", 0.6848, 0.274, 0.8644], ["N", 0.3735, 0.2426, 0.7145], ["Sn", 0.6909, 0.2174, 0.7963], ["O", 0.8787, 0.7982, 0.9084], ["O", 0.4286, 0.0373, 0.8669], ["O", 0.61, 0.7078, 0.9151], ["N", 0.037, 0.4995, 0.6602], ["O", 0.7521, 0.7421, 0.7064], ["O", 0.3144, 0.6618, 0.9621], ["Si", 0.8324, 0.2757, 0.8509], ["N", 0.6452, 0.3202, 0.6126], ["Si", 0.4242, 0.8634, 0.7693], ["Si", 0.0089, 0.1345, 0.6188], ["N", 0.9473, 0.8562, 0.822], ["O", 0.5646, 0.3517, 0.9026], ["O", 0.0513, 0.2782, 0.9123], ["Sn", 0.6683, 0.5719, 0.6331], ["N", 0.2016, 0.0535, 0.8238], ["N", 0.0122, 0.1167, 0.653], ["Sn", 0.1672, 0.7171, 0.8956], ["Sn", 0.1786, 0.4967, 0.9425], ["O", 0.7218, 0.0661, 0.7419], ["Si", 0.2998, 0.8364, 0.685], ["N", 0.9812, 0.0198, 0.9586], ["O", 0.973, 0.3711, 0.8682], ["O", 0.1591, 0.3314, 0.9636], ["Sn", 0.2278, 0.2091, 0.8559], ["Sn", 0.5351, 0.9679, 0.8894], ["Si", 0.6281, 0.6711, 0.9469], ["O", 0.7274, 0.3017, 0.7601], ["N", 0.9885, 0.4922, 0.6062], ["O", 0.1095, 0.2895, 0.7063], ["O", 0.1532, 0.2827, 0.6087], ["Sn", 0.1534, 0.9419, 0.6326], ["N", 0.7022, 0.8237, 0.9636], ["N", 0.8137, 0.226, 0.6574], ["O", 0.6779, 0.4799, 0.7151], ["Sn", 0.3122, 0.0593, 0.7355], ["Sn", 0.1457, 0.1897, 0.9335], ["O", 0.5033, 0.0399, 0.9668], ["O", 0.002, 0.4821, 0.9621], ["Sn", 0.4892, 0.3832, 0.9357], ["N", 0.1928, 0.798, 0.6564], ["O", 0.3287, 0.6663, 0.6093], ["O", 0.0619, 0.239, 0.7598], ["Sn", 0.9937, 0.7342, 0.777], ["O", 0.8296, 0.4241, 0.9093], ["Si", 0.7537, 0.8355, 0.9012], ["O", 0.2138, 0.3733, 0.8657], ["Sn", 0.0355, 0.0693, 0.7794], ["Sn", 0.3375, 0.3373, 0.6318], ["Si", 0.7413, 0.2174, 0.7344], ["O", 0.2207, 0.6846, 0.7007], ["O", 0.0367, 0.6972, 0.9249], ["O", 0.3182, 0.3646, 0.9205], ["O", 0.1472, 0.8073, 0.6053], ["O", 0.9499, 0.6778, 0.7118], ["O", 0.7939, 0.98, 0.9175], ["Sn", 0.9903, 0.651, 0.6749], ["Sn", 0.8604, 0.9191, 0.6671], ["O", 0.7923, 0.5232, 0.6566], ["Sn", 0.1591, 0.6361, 0.6268], ["O", 0.3411, 0.871, 0.9127], ["O", 0.9077, 0.3103, 0.7249], ["O", 0.8181, 0.687, 0.6076], ["O", 0.4258, 0.2709, 0.8558], ["Si", 0.7927, 0.6378, 0.7228], ["N", 0.1817, 0.5458, 0.9024], ["N", 0.1536, 0.9777, 0.7658], ["O", 0.3518, 0.7516, 0.7451], ["O", 0.4899, 0.543, 0.9629], ["O", 0.9818, 0.8388, 0.6588], ["O", 0.6876, 0.5557, 0.9416], ["O", 0.086, 0.7638, 0.865], ["O", 0.4591, 0.8722, 0.6786], ["O", 0.6719, 0.7319, 0.6548], ["Si", 0.506, 0.1637, 0.6243], ["O", 0.5186, 0.1546, 0.6577], ["O", 0.1656, 0.4918, 0.7393], ["O", 0.7706, 0.0921, 0.7941], ["N", 0.4888, 0.497, 0.6113], ["O", 0.8174, 0.6682, 0.755], ["O", 0.238, 0.3827, 0.6609], ["O", 0.8153, 0.1158, 0.851], ["Si", 0.6542, 0.1542, 0.9516], ["O", 0.4845, 0.403, 0.6671], ["Sn", 0.3271, 0.3816, 0.6975], ["Si", 0.8113, 0.9895, 0.9508], ["Si", 0.5118, 0.1858, 0.8513], ["Sn", 0.5602, 0.3084, 0.694], ["O", 0.6965, 0.3175, 0.962], ["Si", 0.0547, 0.3272, 0.7351], ["Sn", 0.5813, 0.7462, 0.6917], ["O", 0.0258, 0.0018, 0.6071], ["O", 0.0313, 0.0786, 0.8672], ["O", 0.8448, 0.9394, 0.7651], ["O", 0.7635, 0.5531, 0.8706], ["O", 0.2841, 0.9514, 0.7017], ["N", 0.1888, 0.0387, 0.9182], ["O", 0.3286, 0.8247, 0.7969], ["Si", 0.879, 0.012, 0.8526], ["Sn", 0.0273, 0.8666, 0.9399], ["N", 0.5138, 0.1588, 0.8167], ["Sn", 0.9001, 0.7519, 0.8647], ["Sn", 0.3517, 0.0258, 0.9379], ["N", 0.7818, 0.1198, 0.9616], ["N", 0.9189, 0.9509, 0.8201], ["O", 0.3877, 0.2111, 0.9603]]}, "structure_after_r2scan": {"lattice_angstrom": [[9.567, 5.524, 0.0], [-9.567, 5.524, 0.0], [0.0, 0.0, 49.105]], "sites_fractional": [["Ga", 0.9972, 0.4999, 0.5698], ["Ga", 0.1663, 0.8315, 0.5712], ["Ga", 0.0009, 0.9946, 0.5687], ["Ga", 0.1637, 0.3299, 0.5698], ["Ga", 0.3299, 0.663, 0.5729], ["Ga", 0.3365, 0.1679, 0.5732], ["Ga", 0.4993, 0.4995, 0.5727], ["Ga", 0.666, 0.8317, 0.565], ["Ga", 0.5009, 0.005, 0.5729], ["Ga", 0.6681, 0.3375, 0.573], ["Ga", 0.8343, 0.6663, 0.5725], ["Ga", 0.8364, 0.1671, 0.5702], ["N", 0.1682, 0.6667, 0.5576], ["N", 0.3337, 0.0008, 0.5588], ["N", 0.1694, 0.1651, 0.5579], ["N", 0.3317, 0.4979, 0.5588], ["N", 0.4985, 0.8349, 0.5598], ["N", 0.501, 0.3342, 0.5584], ["N", 0.665, 0.6648, 0.558], ["N", 0.8331, 0.9979, 0.557], ["N", 0.6697, 0.1688, 0.5589], ["N", 0.8294, 0.5003, 0.5576], ["N", 0.9991, 0.829, 0.5576], ["N", 0.0009, 0.3326, 0.557], ["Ga", 0.1668, 0.6668, 0.5186], ["Ga", 0.333, 0.0006, 0.5192], ["Ga", 0.1686, 0.167, 0.5184], ["Ga", 0.3334, 0.4999, 0.519], ["Ga", 0.4976, 0.8338, 0.5187], ["Ga", 0.5002, 0.3332, 0.5192], ["Ga", 0.6665, 0.6642, 0.5182], ["Ga", 0.8343, 0.001, 0.5174], ["Ga", 0.6669, 0.1677, 0.5192], ["Ga", 0.8319, 0.4995, 0.5186], ["Ga", 0.9998, 0.8316, 0.5184], ["Ga", 0.0006, 0.3338, 0.518], ["N", 0.0, 0.5, 0.5055], ["N", 0.1667, 0.8333, 0.5055], ["N", 0.0, 0.0, 0.5055], ["N", 0.1667, 0.3333, 0.5055], ["N", 0.3333, 0.6667, 0.5055], ["N", 0.3333, 0.1667, 0.5055], ["N", 0.5, 0.5, 0.5055], ["N", 0.6667, 0.8333, 0.5055], ["N", 0.5, 0.0, 0.5055], ["N", 0.6667, 0.3333, 0.5055], ["N", 0.8333, 0.6667, 0.5055], ["N", 0.8333, 0.1667, 0.5055], ["Ga", 0.0, 0.5, 0.4656], ["Ga", 0.1667, 0.8333, 0.4656], ["Ga", 0.0, 0.0, 0.4656], ["Ga", 0.1667, 0.3333, 0.4656], ["Ga", 0.3333, 0.6667, 0.4656], ["Ga", 0.3333, 0.1667, 0.4656], ["Ga", 0.5, 0.5, 0.4656], ["Ga", 0.6667, 0.8333, 0.4656], ["Ga", 0.5, 0.0, 0.4656], ["Ga", 0.6667, 0.3333, 0.4656], ["Ga", 0.8333, 0.6667, 0.4656], ["Ga", 0.8333, 0.1667, 0.4656], ["N", 0.1667, 0.6667, 0.4526], ["N", 0.3333, 1.0, 0.4526], ["N", 0.1667, 0.1667, 0.4526], ["N", 0.3333, 0.5, 0.4526], ["N", 0.5, 0.8333, 0.4526], ["N", 0.5, 0.3333, 0.4526], ["N", 0.6667, 0.6667, 0.4526], ["N", 0.8333, 1.0, 0.4526], ["N", 0.6667, 0.1667, 0.4526], ["N", 0.8333, 0.5, 0.4526], ["N", 0.0, 0.8333, 0.4526], ["N", 1.0, 0.3333, 0.4526], ["Ga", 0.1667, 0.6667, 0.4127], ["Ga", 0.3333, 1.0, 0.4127], ["Ga", 0.1667, 0.1667, 0.4127], ["Ga", 0.3333, 0.5, 0.4127], ["Ga", 0.5, 0.8333, 0.4127], ["Ga", 0.5, 0.3333, 0.4127], ["Ga", 0.6667, 0.6667, 0.4127], ["Ga", 0.8333, 1.0, 0.4127], ["Ga", 0.6667, 0.1667, 0.4127], ["Ga", 0.8333, 0.5, 0.4127], ["Ga", 0.0, 0.8333, 0.4127], ["Ga", 1.0, 0.3333, 0.4127], ["N", 0.0, 0.5, 0.3997], ["N", 0.1667, 0.8333, 0.3997], ["N", 0.0, 0.0, 0.3997], ["N", 0.1667, 0.3333, 0.3997], ["N", 0.3333, 0.6667, 0.3997], ["N", 0.3333, 0.1667, 0.3997], ["N", 0.5, 0.5, 0.3997], ["N", 0.6667, 0.8333, 0.3997], ["N", 0.5, 0.0, 0.3997], ["N", 0.6667, 0.3333, 0.3997], ["N", 0.8333, 0.6667, 0.3997], ["N", 0.8333, 0.1667, 0.3997], ["Ga", 0.0, 0.5, 0.3598], ["Ga", 0.1667, 0.8333, 0.3598], ["Ga", 0.0, 0.0, 0.3598], ["Ga", 0.1667, 0.3333, 0.3598], ["Ga", 0.3333, 0.6667, 0.3598], ["Ga", 0.3333, 0.1667, 0.3598], ["Ga", 0.5, 0.5, 0.3598], ["Ga", 0.6667, 0.8333, 0.3598], ["Ga", 0.5, 0.0, 0.3598], ["Ga", 0.6667, 0.3333, 0.3598], ["Ga", 0.8333, 0.6667, 0.3598], ["Ga", 0.8333, 0.1667, 0.3598], ["N", 0.1667, 0.6667, 0.3468], ["N", 0.3333, 1.0, 0.3468], ["N", 0.1667, 0.1667, 0.3468], ["N", 0.3333, 0.5, 0.3468], ["N", 0.5, 0.8333, 0.3468], ["N", 0.5, 0.3333, 0.3468], ["N", 0.6667, 0.6667, 0.3468], ["N", 0.8333, 1.0, 0.3468], ["N", 0.6667, 0.1667, 0.3468], ["N", 0.8333, 0.5, 0.3468], ["N", 0.0, 0.8333, 0.3468], ["N", 1.0, 0.3333, 0.3468], ["H", 0.3333, 1.0, 0.326], ["H", 0.1667, 0.1667, 0.326], ["H", 0.3333, 0.5, 0.326], ["H", 0.5, 0.8333, 0.326], ["H", 0.6667, 0.6667, 0.326], ["H", 0.6667, 0.1667, 0.326], ["H", 0.8333, 0.5, 0.326], ["H", 0.0, 0.8333, 0.326], ["H", 1.0, 0.3333, 0.326], ["Ga", 0.0015, 0.4989, 0.9996], ["Ga", 0.1681, 0.839, 0.0003], ["Ga", 0.9988, 0.0038, 0.9984], ["Ga", 0.1639, 0.3314, 0.0013], ["Ga", 0.3297, 0.6647, 0.9987], ["Ga", 0.3394, 0.1695, 0.9992], ["Ga", 0.4982, 0.5048, 0.0021], ["Ga", 0.6688, 0.8309, 0.0014], ["Ga", 0.4978, 0.9982, 0.0038], ["Ga", 0.669, 0.3302, 0.0007], ["Ga", 0.8406, 0.6717, 0.002], ["Ga", 0.8283, 0.1622, 0.9993], ["N", 0.1649, 0.6692, 0.0126], ["N", 0.3339, 0.0041, 0.0144], ["N", 0.1701, 0.1663, 0.0119], ["N", 0.3298, 0.4993, 0.0138], ["N", 0.4987, 0.8293, 0.0128], ["N", 0.504, 0.3377, 0.0121], ["N", 0.6693, 0.6642, 0.0142], ["N", 0.8343, 0.0009, 0.0138], ["N", 0.6668, 0.1661, 0.0147], ["N", 0.8343, 0.4988, 0.0127], ["N", 0.0034, 0.842, 0.0137], ["N", 0.9956, 0.33, 0.0131], ["Ga", 0.1664, 0.6672, 0.0525], ["Ga", 0.3326, 0.0007, 0.0535], ["Ga", 0.1668, 0.1658, 0.0523], ["Ga", 0.3323, 0.5002, 0.0532], ["Ga", 0.4995, 0.832, 0.0529], ["Ga", 0.5005, 0.3336, 0.0527], ["Ga", 0.6674, 0.6665, 0.0536], ["Ga", 0.8342, 0.0008, 0.053], ["Ga", 0.6677, 0.1671, 0.0536], ["Ga", 0.8337, 0.4997, 0.0528], ["Ga", 0.0011, 0.8357, 0.053], ["Ga", 0.9987, 0.3326, 0.0527], ["N", 0.0, 0.5, 0.0659], ["N", 0.1667, 0.8333, 0.0659], ["N", 0.0, 0.0, 0.0659], ["N", 0.1667, 0.3333, 0.0659], ["N", 0.3333, 0.6667, 0.0659], ["N", 0.3333, 0.1667, 0.0659], ["N", 0.5, 0.5, 0.0659], ["N", 0.6667, 0.8333, 0.0659], ["N", 0.5, 0.0, 0.0659], ["N", 0.6667, 0.3333, 0.0659], ["N", 0.8333, 0.6667, 0.0659], ["N", 0.8333, 0.1667, 0.0659], ["Ga", 0.0, 0.5, 0.1058], ["Ga", 0.1667, 0.8333, 0.1058], ["Ga", 0.0, 0.0, 0.1058], ["Ga", 0.1667, 0.3333, 0.1058], ["Ga", 0.3333, 0.6667, 0.1058], ["Ga", 0.3333, 0.1667, 0.1058], ["Ga", 0.5, 0.5, 0.1058], ["Ga", 0.6667, 0.8333, 0.1058], ["Ga", 0.5, 0.0, 0.1058], ["Ga", 0.6667, 0.3333, 0.1058], ["Ga", 0.8333, 0.6667, 0.1058], ["Ga", 0.8333, 0.1667, 0.1058], ["N", 0.1667, 0.6667, 0.1188], ["N", 0.3333, 1.0, 0.1188], ["N", 0.1667, 0.1667, 0.1188], ["N", 0.3333, 0.5, 0.1188], ["N", 0.5, 0.8333, 0.1188], ["N", 0.5, 0.3333, 0.1188], ["N", 0.6667, 0.6667, 0.1188], ["N", 0.8333, 1.0, 0.1188], ["N", 0.6667, 0.1667, 0.1188], ["N", 0.8333, 0.5, 0.1188], ["N", 0.0, 0.8333, 0.1188], ["N", 1.0, 0.3333, 0.1188], ["Ga", 0.1667, 0.6667, 0.1587], ["Ga", 0.3333, 1.0, 0.1587], ["Ga", 0.1667, 0.1667, 0.1587], ["Ga", 0.3333, 0.5, 0.1587], ["Ga", 0.5, 0.8333, 0.1587], ["Ga", 0.5, 0.3333, 0.1587], ["Ga", 0.6667, 0.6667, 0.1587], ["Ga", 0.8333, 1.0, 0.1587], ["Ga", 0.6667, 0.1667, 0.1587], ["Ga", 0.8333, 0.5, 0.1587], ["Ga", 0.0, 0.8333, 0.1587], ["Ga", 1.0, 0.3333, 0.1587], ["N", 0.0, 0.5, 0.1717], ["N", 0.1667, 0.8333, 0.1717], ["N", 0.0, 0.0, 0.1717], ["N", 0.1667, 0.3333, 0.1717], ["N", 0.3333, 0.6667, 0.1717], ["N", 0.3333, 0.1667, 0.1717], ["N", 0.5, 0.5, 0.1717], ["N", 0.6667, 0.8333, 0.1717], ["N", 0.5, 0.0, 0.1717], ["N", 0.6667, 0.3333, 0.1717], ["N", 0.8333, 0.6667, 0.1717], ["N", 0.8333, 0.1667, 0.1717], ["Ga", 0.0, 0.5, 0.2116], ["Ga", 0.1667, 0.8333, 0.2116], ["Ga", 0.0, 0.0, 0.2116], ["Ga", 0.1667, 0.3333, 0.2116], ["Ga", 0.3333, 0.6667, 0.2116], ["Ga", 0.3333, 0.1667, 0.2116], ["Ga", 0.5, 0.5, 0.2116], ["Ga", 0.6667, 0.8333, 0.2116], ["Ga", 0.5, 0.0, 0.2116], ["Ga", 0.6667, 0.3333, 0.2116], ["Ga", 0.8333, 0.6667, 0.2116], ["Ga", 0.8333, 0.1667, 0.2116], ["N", 0.1667, 0.6667, 0.2246], ["N", 0.3333, 1.0, 0.2246], ["N", 0.1667, 0.1667, 0.2246], ["N", 0.3333, 0.5, 0.2246], ["N", 0.5, 0.8333, 0.2246], ["N", 0.5, 0.3333, 0.2246], ["N", 0.6667, 0.6667, 0.2246], ["N", 0.8333, 1.0, 0.2246], ["N", 0.6667, 0.1667, 0.2246], ["N", 0.8333, 0.5, 0.2246], ["N", 0.0, 0.8333, 0.2246], ["N", 1.0, 0.3333, 0.2246], ["H", 0.3333, 1.0, 0.2454], ["H", 0.1667, 0.1667, 0.2454], ["H", 0.3333, 0.5, 0.2454], ["H", 0.5, 0.8333, 0.2454], ["H", 0.6667, 0.6667, 0.2454], ["H", 0.6667, 0.1667, 0.2454], ["H", 0.8333, 0.5, 0.2454], ["H", 0.0, 0.8333, 0.2454], ["H", 1.0, 0.3333, 0.2454], ["N", 0.4153, 0.5802, 0.7106], ["O", 0.5677, 0.1026, 0.9217], ["O", 0.1912, 0.8981, 0.9644], ["Sn", 0.0152, 0.2985, 0.67], ["Sn", 0.8638, 0.5246, 0.9416], ["Si", 0.0854, 0.3618, 0.8853], ["Sn", 0.3196, 0.0004, 0.7975], ["O", 0.9067, 0.6897, 0.9667], ["N", 0.753, 0.829, 0.868], ["O", 0.8746, 0.1589, 0.6064], ["Sn", 0.6365, 0.0639, 0.6766], ["Si", 0.6847, 0.3794, 0.8889], ["N", 0.1473, 0.1213, 0.8126], ["Si", 0.2978, 0.623, 0.7247], ["N", 0.6292, 0.1836, 0.7084], ["O", 0.5095, 0.0428, 0.6096], ["O", 0.5771, 0.8557, 0.7714], ["Sn", 0.8402, 0.3784, 0.6336], ["Si", 0.7353, 0.9861, 0.7675], ["N", 0.3624, 0.1814, 0.6126], ["N", 0.4508, 0.0277, 0.7627], ["O", 0.8246, 0.3168, 0.8215], ["N", 0.7228, 0.942, 0.688], ["N", 0.6628, 0.253, 0.8657], ["N", 0.3786, 0.2342, 0.7103], ["Sn", 0.6742, 0.2021, 0.7948], ["O", 0.8588, 0.7796, 0.9132], ["O", 0.4105, 0.0154, 0.8656], ["O", 0.5952, 0.6922, 0.9161], ["N", 0.0339, 0.4916, 0.6606], ["O", 0.7583, 0.7363, 0.7112], ["O", 0.3085, 0.6533, 0.9621], ["Si", 0.8081, 0.2523, 0.8514], ["N", 0.6583, 0.3356, 0.6125], ["Si", 0.433, 0.8628, 0.7692], ["Si", 0.9993, 0.1376, 0.6183], ["N", 0.8848, 0.8371, 0.813], ["O", 0.5365, 0.3147, 0.9056], ["O", 0.0329, 0.2559, 0.9119], ["Sn", 0.6669, 0.5583, 0.6329], ["N", 0.1778, 0.0209, 0.8229], ["N", 0.0019, 0.1165, 0.6526], ["Sn", 0.1533, 0.7014, 0.8919], ["Sn", 0.1788, 0.49, 0.9411], ["O", 0.7343, 0.073, 0.7408], ["Si", 0.2947, 0.8213, 0.686], ["N", 0.9752, 0.0128, 0.9583], ["O", 0.9509, 0.3439, 0.8684], ["O", 0.1442, 0.3216, 0.964], ["Sn", 0.2017, 0.1783, 0.853], ["Sn", 0.5171, 0.9468, 0.8881], ["Si", 0.6241, 0.6628, 0.9474], ["O", 0.7324, 0.3025, 0.7602], ["N", 0.9897, 0.4999, 0.6069], ["O", 0.1153, 0.2935, 0.7063], ["O", 0.1488, 0.2838, 0.6085], ["Sn", 0.1685, 0.9521, 0.6406], ["N", 0.6985, 0.8158, 0.9641], ["N", 0.8081, 0.223, 0.6597], ["O", 0.662, 0.4694, 0.717], ["Sn", 0.3371, 0.0661, 0.7338], ["Sn", 0.1357, 0.1815, 0.933], ["O", 0.495, 0.0323, 0.967], ["O", 0.9976, 0.4781, 0.9615], ["Sn", 0.4752, 0.3772, 0.9364], ["N", 0.1812, 0.7793, 0.6594], ["O", 0.3248, 0.6604, 0.6099], ["O", 0.0612, 0.2412, 0.7595], ["Sn", 0.003, 0.7381, 0.7736], ["O", 0.8087, 0.4028, 0.9102], ["Si", 0.743, 0.8161, 0.9019], ["O", 0.1947, 0.3451, 0.866], ["Sn", 0.0505, 0.072, 0.7747], ["Sn", 0.3394, 0.3414, 0.6293], ["Si", 0.7474, 0.2226, 0.7338], ["O", 0.2304, 0.6676, 0.7004], ["O", 0.0331, 0.6895, 0.9238], ["O", 0.3061, 0.3697, 0.923], ["O", 0.1591, 0.8183, 0.6083], ["O", 0.9403, 0.6444, 0.7152], ["O", 0.7789, 0.964, 0.9172], ["Sn", 0.9797, 0.6393, 0.6766], ["Sn", 0.8582, 0.9145, 0.6644], ["O", 0.7801, 0.5031, 0.6594], ["Sn", 0.1591, 0.6421, 0.6276], ["O", 0.3259, 0.8558, 0.9124], ["O", 0.9146, 0.3201, 0.7247], ["O", 0.8204, 0.6814, 0.6088], ["O", 0.4035, 0.2488, 0.8569], ["Si", 0.7874, 0.6208, 0.7257], ["N", 0.1601, 0.5246, 0.9015], ["N", 0.1667, 0.9819, 0.7622], ["O", 0.3575, 0.7548, 0.7445], ["O", 0.4852, 0.5392, 0.9642], ["O", 0.9669, 0.8181, 0.6637], ["O", 0.677, 0.5413, 0.943], ["O", 0.0491, 0.7313, 0.8631], ["O", 0.4556, 0.8769, 0.6779], ["O", 0.6719, 0.7166, 0.6564], ["Si", 0.5123, 0.179, 0.6229], ["O", 0.5237, 0.166, 0.6566], ["O", 0.1767, 0.4924, 0.7412], ["O", 0.7622, 0.0843, 0.7936], ["N", 0.4927, 0.5117, 0.6109], ["O", 0.8118, 0.6491, 0.7581], ["O", 0.2391, 0.3741, 0.6604], ["O", 0.7838, 0.0897, 0.8519], ["Si", 0.6462, 0.1433, 0.9515], ["O", 0.4911, 0.4078, 0.6655], ["Sn", 0.3334, 0.3776, 0.696], ["Si", 0.8045, 0.9797, 0.95], ["Si", 0.4926, 0.168, 0.851], ["Sn", 0.5733, 0.3131, 0.6904], ["O", 0.6897, 0.3049, 0.9625], ["Si", 0.0605, 0.3326, 0.7346], ["Sn", 0.5949, 0.7337, 0.6938], ["O", 0.9978, 0.0008, 0.6059], ["O", 0.0063, 0.0628, 0.8668], ["O", 0.8555, 0.9457, 0.7629], ["O", 0.7199, 0.5265, 0.8752], ["O", 0.2705, 0.9251, 0.705], ["N", 0.1833, 0.0344, 0.9176], ["O", 0.3373, 0.8244, 0.7967], ["Si", 0.8514, 0.9891, 0.8537], ["Sn", 0.023, 0.8596, 0.9386], ["N", 0.5024, 0.1528, 0.8165], ["Sn", 0.8554, 0.7035, 0.8564], ["Sn", 0.3472, 0.0183, 0.936], ["N", 0.7728, 0.1074, 0.9618], ["N", 0.8817, 0.9373, 0.82], ["O", 0.3775, 0.204, 0.9605]]}, "definitions": "The barrier for holes is the channel's valence edge less the insulator's, and that for electrons is the insulator's conduction edge less the channel's. By our own rule, the glass's valence edge passes over one filled level for every 20 anions, which in oxides usually puts it 0.2 to 0.7 eV under the highest, and with nitrogen can put it further. Its conduction edge passes over up to as many empty levels that are spread over fewer than ten atoms.", "run_times": ["r²SCAN and HSE06 on the channel's crystal (4 atoms): 11 s on 16 vCPUs (Intel Xeon).", "melt, quench and vibrations of the glass with PET-MAD, 6 runs (115 atoms): 2,140 to 2,422 s each on 4 vCPUs (AMD EPYC).", "r²SCAN relaxation of the glass in the DFT code, 6 runs (115 atoms): 284 to 1,233 s each on 16 vCPUs (Intel Xeon).", "levels of the glass in the DFT code, once with HSE06 and twice with dielectric-dependent PBE0, 4 runs (115 atoms): 366 to 768 s each on 16 vCPUs (Intel Xeon).", "melt and quench of the insulator on the channel with PET-MAD, 10 runs (299 atoms): 1,093 to 2,052 s each on 16 vCPUs (AMD EPYC).", "r²SCAN relaxation of the stack in the DFT code, 10 runs (389 atoms): 706 to 1,817 s each on 16 vCPUs (Intel Xeon)."]}